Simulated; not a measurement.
{"formula": "ZnAlMoO4", "space_group": "Cmcm", "property": "orbital make-up of the electronic states", "method": {"name": "r²SCAN+U (U = 2.7 eV on Mo), with Löwdin's projections of the states", "program": "our DFT code", "known_error": "In our tests on eleven compounds of Cr to Ni, VASP's U, which acts on other orbitals than our DFT code's, gave the d states 1 to 9 points more of the valence edge, in one made the lowest empty state another band's, and moved the d states' centre up by up to 0.4 eV and the anion's p down by up to 0.6 in the five where those were compared, while another choice of orbitals often changes a share by 10 to 60% of itself."}, "notes": ["Our DFT code projects the states on free atoms' orbitals, made orthogonal by Löwdin's method, and our own script averages over energy, so counts and shares are approximate.", "A shell's centre is the mean energy of the middle 80% of its filled states, over all its element's atoms, and its marks are the means around their 10% and 90% points. Its count includes its share of the bonds, so a formally empty shell has one too.", "What a shell has below the lowest energy that is counted, as in the 2s bands of N, O and F, is left out, so its count can be short.", "In our tests against measurement (in arXiv:1505.05245 and arXiv:2007.11150), r²SCAN put the d states of Zn and Cd 1.6 to 3.2 eV too high.", "Energies are from the valence-band top, and states are counted down to −12 eV, or −17 for Zn 3d. A shell may have gaps between its marks, so its centre is a mean and needn't be a level. Weight in a distant band can pull a mark far out, and the centre too.", "The U lowers the filled states of the shell that it acts on and raises the empty ones, so these figures depend on its size.", "The shares of the highest filled and the lowest empty state are means over any states that are degenerate with them. Those within 0.3 eV can differ, since a flatter band nearby can outweigh that state.", "The remaining notes are on the crystal's structure and ground state.", "The gap in r²SCAN+U may be too narrow, but a U on Mo or W can also open a gap in a crystal that is really a metal.", "r²SCAN+U can choose the wrong magnetic order, or give one to a crystal that really has none."], "caution": "Some of these results are doubtful; see the notes after them.", "structure": {"cell": {"a": 5.748, "b": 8.866, "c": 6.188}, "sites": [["Zn", "4c", 0, 0.3367, 0.25], ["Al", "4c", 0, 0.6504, 0.25], ["Mo", "4a", 0, 0, 0], ["O", "8f", 0, 0.2375, 0.5207], ["O", "8g", 0.235, 0.5151, 0.25]], "relaxed_in": "r²SCAN+U (U = 2.7 eV on Mo)", "starting_structure": "a calculated one from the Alexandria database"}, "values": {"filled_shells": {"Zn 3d": {"electrons_per_atom": 9.9, "centre_eV": -5.84, "lower_mark_eV": -6.8, "upper_mark_eV": -3.4}, "Al 3p": {"electrons_per_atom": 0.7, "centre_eV": -5.19, "lower_mark_eV": -6.9, "upper_mark_eV": -2.4}, "Mo 4d": {"electrons_per_atom": 4.1, "centre_eV": -2.89, "lower_mark_eV": -6.5, "upper_mark_eV": -0.4}, "O 2p": {"electrons_per_atom": 5.2, "centre_eV": -4.15, "lower_mark_eV": -6.7, "upper_mark_eV": -1.9}}, "shares_within_0.3_eV_of_the_valence_band_top_percent": {"Mo 4d": 49, "O 2p": 46, "Zn 3d": 1, "Al 3p": 1, "the rest": 3}, "shares_within_0.3_eV_of_the_conduction_band_bottom_percent": {"O 2p": 7, "Al 3p": 2, "Mo 4d": 1, "Zn 3d": 1, "the rest": 90}, "shares_of_the_highest_filled_state_percent": {"O 2p": 49, "Mo 4d": 48, "Zn 3d": 1, "the rest": 2}, "shares_of_the_lowest_empty_state_percent": {"O 2p": 4, "Mo 4d": 1, "Al 3p": 1, "Zn 3d": 1, "the rest": 93}}, "ground_state": {"method": "r²SCAN+U", "program": "our DFT code", "energy_above_hull_meV_per_atom": 88, "magnetic_order": "antiferromagnetic"}, "notes_on_the_results": {"notes": ["The rest of the states lies in shells that aren't named, such as most elements' outer s, or in no orbital, as between the atoms. At the conduction-band bottom it is so large that the named shells are a poor description. Most metals' empty p shells aren't projected on, so their neighbours' counts and shares take in part of that weight.", "The remaining notes are on the crystal's structure and ground state.", "A U works against bonds between atoms of Mo or W, and favours moments in their place. In this crystal, atoms of Mo or W have moments, and their polyhedra share edges or faces. Not all such neighbours really bond. But if these do, their moments, their couplings and the gap may be false, and a form with shorter bonds may be more stable. An oxide may also seem much more stable than it is: of 36 with such moments, the U lowered the energy above the hull in 28, and by over 100 meV per atom in 11."]}, "run_times": {"this_property": ["Our DFT code, r²SCAN+U single point with density of states (28 atoms, 60 k-points, 594-point k-mesh for the density of states, spin-polarised): 52 s on 16 vCPUs (AMD EPYC)."]}}